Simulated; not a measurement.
{"formula": "Be2Si2As3P", "space_group": "C2", "property": "Seebeck coefficient against doping and temperature", "of": {"carriers": "electrons"}, "method": {"name": "Boltzmann equation at a constant relaxation time, on HSE06's bands with spin–orbit coupling, as our own script fitted them to its levels and r²SCAN's", "program": "The DFT code and BoltzTraP2 26.3.1"}, "notes": ["BoltzTraP2 interpolated the bands from 609 k-points that symmetry leaves distinct, and misses further points near the edges by about 1 meV.", "Each mass is that of one parabolic band with as many electrons and the same conductivity or Seebeck coefficient.", "The values without an axis are for grains of all orientations side by side. In so low a symmetry the axes are the conductivity's principal ones, which are found anew at each doping and temperature.", "While one sign of carrier conducts, the coefficient depends on how the relaxation time changes with energy, and not on its length. The second set of values has scattering in proportion to the density of states, which in doped crystals missed measurements by more, nearly always falling short, and sometimes had the wrong sign.", "Doping only moves the Fermi level in the static crystal's bands, which is crude at 10²¹ per cm³. Phonon drag and polarons are left out, and whether the crystal can be so doped or so heated isn't calculated.", "The remaining notes are on the crystal's structure and ground state.", "The gap in r²SCAN is typically 20 to 30% too narrow, by our tests."], "caution": "Some of these results are doubtful; see the notes after them.", "values": {"net_doping_per_cm3": [1e+18, 1e+19, 1e+20, 1e+21], "seebeck_coefficient_microvolt_per_K": {"300 K": [-430, -244, -106, -36], "600 K": [-555, -360, -185, -70], "900 K": [-626, -430, -243, -102]}, "seebeck_coefficient_with_scattering_by_density_of_states_microvolt_per_K": {"300 K": [-343, -163, -54, -17], "600 K": [-460, -267, -109, -34], "900 K": [-531, -335, -158, -52]}, "seebeck_coefficient_by_axis_microvolt_per_K": {"best conducting": {"300 K": [-414, -226, -89, -37], "600 K": [-527, -332, -162, -72], "900 K": [-599, -402, -224, -104]}, "second": {"300 K": [-438, -253, -115, -39], "600 K": [-568, -373, -195, -75], "900 K": [-637, -439, -245, -108]}, "third": {"300 K": [-462, -277, -125, -30], "600 K": [-589, -392, -208, -61], "900 K": [-653, -456, -264, -90]}}, "conductivity_over_relaxation_time_1e18_per_ohm_m_s": {"300 K": [0.068, 0.67, 6.6, 56], "600 K": [0.066, 0.65, 6.4, 56], "900 K": [0.063, 0.63, 6.2, 55]}, "conductivity_over_relaxation_time_by_axis_1e18_per_ohm_m_s": {"best conducting": {"300 K": [0.11, 1.1, 8.6, 62], "600 K": [0.088, 0.87, 7.6, 62], "900 K": [0.074, 0.73, 6.8, 61]}, "second": {"300 K": [0.056, 0.56, 6.0, 60], "600 K": [0.059, 0.59, 6.1, 60], "900 K": [0.06, 0.6, 6.0, 59]}, "third": {"300 K": [0.039, 0.4, 5.3, 45], "600 K": [0.05, 0.5, 5.5, 46], "900 K": [0.055, 0.55, 5.7, 45]}}, "undoped_seebeck_coefficient_microvolt_per_K": {"900 K": -16}, "undoped_seebeck_coefficient_with_scattering_by_density_of_states_microvolt_per_K": {"900 K": -132}, "undoped_seebeck_coefficient_by_axis_microvolt_per_K": {"best conducting": {"900 K": -11}, "second": {"900 K": 47}, "third": {"900 K": -85}}, "undoped_conductivity_over_relaxation_time_1e18_per_ohm_m_s": {"900 K": 0.00056}, "undoped_conductivity_over_relaxation_time_by_axis_1e18_per_ohm_m_s": {"best conducting": {"900 K": 0.00064}, "second": {"900 K": 0.00052}, "third": {"900 K": 0.00051}}, "undoped_carriers_of_each_sign_per_cm3": {"900 K": 4600000000000000.0}, "fermi_level_above_the_conduction_band_bottom_eV": {"300 K": [-0.06, 0.01, 0.12, 0.38], "600 K": [-0.18, -0.06, 0.09, 0.37], "900 K": [-0.34, -0.16, 0.04, 0.35]}, "conductivity_mass_in_electron_masses": {"300 K": [0.41, 0.42, 0.43, 0.5], "600 K": [0.43, 0.43, 0.44, 0.51], "900 K": [0.45, 0.45, 0.46, 0.51]}, "seebeck_mass_in_electron_masses": {"300 K": [0.61, 0.65, 0.84, 1.2], "600 K": [0.81, 0.82, 0.91, 1.2], "900 K": [0.94, 0.94, 0.99, 1.2]}, "highest_power_factor_over_relaxation_time_1e10_W_per_m_K2_s": {"300 K": 8.0, "600 K": 28, "900 K": 57}, "doping_at_that_power_factor_per_cm3": {"300 K": 2e+20, "600 K": 6e+20, "900 K": 1e+21}, "seebeck_coefficient_at_that_power_factor_microvolt_per_K": {"300 K": -72, "600 K": -90, "900 K": -102}, "with_a_coefficient_of_at_least_100_microvolt_per_K": {"highest_power_factor_over_relaxation_time_1e10_W_per_m_K2_s": {"300 K": 7.6, "600 K": 28}, "doping_at_that_power_factor_per_cm3": {"300 K": 1e+20, "600 K": 4e+20}, "seebeck_coefficient_at_that_power_factor_microvolt_per_K": {"300 K": -101, "600 K": -101}}, "gap_of_these_bands_eV": 1.53}, "structure": {"cell": {"a": 11.766, "b": 5.283, "c": 5.275, "beta": 116.52}, "sites": [["Be", "4c", 0.1219, 0, 0.8638], ["Si", "4c", 0.1232, 0.5138, 0.379], ["As", "2a", 0, 0.2419, 0], ["As", "4c", 0.25, 0.2577, 0.7682], ["P", "2b", 0, 0.7697, 0.5]], "relaxed_in": "r²SCAN", "starting_structure": "a calculated one from the Open Quantum Materials Database"}, "ground_state": {"method": "r²SCAN", "program": "dft", "energy_above_hull_meV_per_atom": 4, "magnetic_order": "none"}, "notes_on_the_results": {"notes": ["The bands are r²SCAN's, corrected by a fit to HSE06's own levels at 58 k-points. Near the edges the fit misses a point that is left out of it by about 2 meV, on average.", "The bands have a gap of 1.53 eV, against a gap of 1.19 eV in r²SCAN with spin–orbit coupling.", "Within 0.3 eV of their bottom, the conduction bands have minima at the zone-boundary point k = (1, 0, 0) (one valley), at Γ (one valley, 0.07 eV higher) and at the zone-boundary point k = (1, 0, 0) (one valley, 0.16 eV higher). Here k is in the reciprocal axes of the conventional cell. Valleys with a barrier of under 15 meV between them count as one.", "The undoped values hang on the gap, and the coefficient above all on the assumption that electrons and holes have the same relaxation time. At 900 K they hold only for a perfect crystal, since a real one's defects can outnumber so few carriers. At 300 and 600 K the gap is too wide for the sums to give them.", "The highest power factor is sought among the dopings of 10¹⁷ to 10²¹ per cm³ that give the coefficient the carriers' own sign, and leave the Fermi level within 0.5 eV of the gap. At 900 K it is still rising at one of those limits. At 300 and 600 K its coefficient is under 100 μV/K in size, so the carriers' own conduction of heat would leave a poor thermoelectric."], "on_the_method": {"known_error": "In our only tests with gaps over 1 eV in r²SCAN, on three oxides and TiCoSb, whose gaps reach 2.2 eV, it fell short of all 14 measured coefficients, typically by a third."}}, "run_times": {"this_property": ["r²SCAN+SOC single point with band energies, 9 runs (8 atoms, 60 k-points): from 8 s (bands at 11 k-points) to 24 s (bands at 133 k-points) on 16 vCPUs (AMD EPYC), summing to 2.5 min.", "Gaussian-process model of a hybrid's correction to the bands, 3 runs: 2 to 3 s each on 4 vCPUs, summing to 7 s.", "HSE06+SOC single point with band energies, 2 runs (8 atoms, 50 k-points, light settings): 2.0 min (bands at 18 k-points) and 2.3 min (bands at 22 k-points) on 16 vCPUs (AMD EPYC).", "BoltzTraP2, band interpolation and Boltzmann transport (8 atoms, 14 bands, 609 irreducible k-points): 29 s on 4 vCPUs (Intel Xeon).", "BoltzTraP2, band interpolation and search for valleys (8 atoms, 14 bands, 609 irreducible k-points): 34 s on 4 vCPUs (Intel Xeon).", "Together these used 1.9 vCPU-hours."]}}